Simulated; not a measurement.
{"material": "amorphous Ti₇₀Nb₃₀ oxide", "nominal_atomic_percent": {"Nb": 9.52, "O": 68.25, "Ti": 22.22}, "how_its_cells_were_made": "The learned potential PET-MAD-S 1.6 cooled 6 melts of about 104 atoms (starting temperature 3400 to 3700 K) at 74 to 82 K/ps, with its pressure corrected to DFT's, to 45% of their starting temperature, and then to 300 K in a few ps. VASP, in r²SCAN+rVV10 without spin, then relaxed each glass's atoms and volume at 0 K. Springs kept the hot anions from pairing. So fast a quench leaves more disorder than a real glass has, and the composition may really crystallise or unmix.", "cell": "Number 2 of 6. One cell's values scatter about the glass's.", "atoms_in_the_cell": {"Nb": 10, "O": 71, "Ti": 23}, "structure": {"method": "A learned potential's quench, last relaxed in r²SCAN+rVV10 by our DFT code.", "cubic_cell_side_angstrom": 10.971, "positions_angstrom": {"Nb": [[5.62, 0.48, 8.19], [6.78, 9.76, 5.58], [3.63, 7.37, 4.2], [3.65, 10.01, 10.84], [9.58, 5.04, 7.08], [3.11, 2.68, 2.4], [0.36, 0.79, 2.96], [6.21, 1.82, 3.94], [6.58, 6.38, 6.07], [2.32, 1.42, 6.22]], "O": [[1.84, 10.7, 7.5], [6.34, 2.53, 8.21], [7.07, 10.22, 9.05], [0.25, 8.5, 1.27], [9.16, 2.76, 7.05], [7.04, 0.41, 0.75], [3.08, 3.08, 6.0], [9.97, 0.68, 4.15], [1.69, 2.09, 8.03], [5.77, 2.94, 5.43], [10.45, 4.04, 0.76], [2.55, 8.61, 10.64], [5.17, 1.04, 9.99], [6.84, 10.96, 4.14], [2.73, 5.71, 5.32], [9.95, 4.35, 5.34], [3.99, 1.3, 7.6], [0.07, 6.08, 2.78], [7.46, 7.92, 9.96], [10.94, 9.02, 6.58], [10.21, 0.37, 7.81], [7.01, 0.74, 6.77], [5.31, 9.23, 0.32], [0.52, 10.6, 10.05], [7.11, 3.27, 10.96], [0.71, 6.02, 10.13], [8.22, 5.84, 0.62], [8.49, 4.44, 2.81], [1.7, 3.15, 10.24], [9.82, 9.02, 9.3], [4.31, 2.34, 1.07], [9.95, 8.34, 4.04], [6.6, 2.62, 2.35], [7.5, 4.64, 6.95], [8.38, 9.2, 6.53], [3.5, 6.88, 2.39], [4.19, 9.12, 3.85], [10.95, 6.48, 6.48], [4.2, 9.92, 8.83], [2.13, 1.5, 3.92], [10.49, 2.2, 9.76], [8.04, 2.3, 4.8], [3.12, 10.76, 5.53], [8.6, 9.34, 0.77], [3.42, 7.99, 6.21], [2.64, 0.78, 10.34], [6.39, 5.48, 9.51], [3.34, 10.58, 1.66], [1.48, 1.86, 1.56], [2.42, 5.85, 8.04], [8.93, 6.84, 8.12], [4.52, 1.12, 3.46], [5.6, 5.17, 1.56], [10.56, 0.35, 1.22], [5.07, 5.11, 6.91], [0.43, 1.88, 5.97], [4.08, 3.76, 3.64], [1.89, 8.27, 8.15], [2.57, 4.33, 1.65], [5.25, 10.0, 6.68], [6.45, 7.54, 7.39], [6.6, 8.13, 4.83], [10.83, 2.89, 3.37], [8.47, 6.49, 5.67], [3.58, 6.2, 10.53], [4.21, 3.7, 9.35], [1.31, 10.17, 3.29], [0.14, 4.15, 7.92], [5.14, 6.11, 4.65], [1.75, 7.74, 4.22], [9.22, 4.7, 9.25]], "Ti": [[9.89, 2.5, 4.97], [6.1, 1.89, 0.49], [8.04, 6.07, 9.84], [7.26, 4.48, 1.41], [10.29, 9.6, 0.25], [3.3, 9.57, 7.21], [4.08, 4.46, 5.35], [0.37, 7.83, 3.0], [3.05, 2.29, 9.33], [8.23, 8.54, 8.45], [5.63, 4.27, 8.47], [3.19, 10.64, 3.51], [9.77, 7.94, 5.77], [0.8, 1.32, 10.83], [2.19, 6.91, 9.61], [0.25, 9.92, 8.16], [7.02, 9.73, 10.89], [10.74, 2.12, 7.91], [3.87, 5.56, 1.21], [1.87, 6.83, 6.72], [10.25, 4.47, 2.49], [7.34, 2.62, 6.6], [0.02, 4.3, 9.99]]}}, "density": {"method": "The volume that VASP's r²SCAN+rVV10 gave after the learned potential's quench.", "known_error": "It was 4% from the measured density (root mean square) in 45 oxide glasses and dense films.", "g_per_cm3": 3.98}, "thermal_conductivity": {"method": "Calculated by the harmonic theory of Allen and Feldman, in r²SCAN+rVV10 without spin, by our plane-wave PAW DFT code. That relaxed the cell's atoms again at its volume, to 0.003 eV/Å, and found its force constants by perturbation theory, at 500 eV and Γ. They were interpolated to 4×4×4 wavevectors, with the long-ranged forces of the Born charges. A mode's diffusivity sums its couplings to the others by the heat flux, and we gave that sum's delta function a Gaussian's standard deviation of 1.1 meV, which is four spacings of the lower half of the modes. The modes have Bose–Einstein statistics, and the structure is frozen at every temperature. Anharmonicity, the long free paths of sound waves, any electrons' heat and a film's interfaces are left out.", "known_error": "It usually reads low, and it failed its check on films. For about 55 bulk oxide glasses at room temperature, it gave a median 0.8 of the measured value, and 0.65 to 1.1 for eight in ten. About a quarter of those were measured as diffusivities, which we multiplied by our own heat capacities. For 19 oxide and nitride films the median was 0.8 too, but that range was 0.5 to 1.6, and it predicted the changes between one laboratory's films no better than assuming none. In–Zn and In–Ga–Zn oxides read 0.45 to 0.75, and no oxide of Hf or Zr could be checked. Other temperatures are nearly unchecked, and the cold values can be much lower still, as Si₃N₄'s was at 100 K.", "at_300_k_w_per_m_k": 0.931, "along_x_y_and_z_at_300_k_w_per_m_k": [0.917, 0.951, 0.926], "by_temperature_w_per_m_k": {"100 K": 0.447, "150 K": 0.633, "200 K": 0.766, "250 K": 0.862, "300 K": 0.931, "400 K": 1.02, "500 K": 1.07, "600 K": 1.1}}, "dielectric_response": {"method": "Perturbation theory in r²SCAN+rVV10 by our DFT code, on a shifted 2×2×2 mesh, with the ions' part from the harmonic modes at Γ. One soft mode can dominate that part in a cell.", "known_error": "These weren't themselves checked against measurements. In 356 oxide cells both constants were a median 2% above those of a method in VASP, whose static constant erred by about 25% against measured oxides. That one was 1.6 to 1.8 times too high for five of nine films with much La or Zr, and only 0.4 to 0.6 of the four highest measured constants, those of Nb₂O₅, SrTa₂O₆, LaLuO₃ and a bismuth borate.", "electronic_dielectric_constant": 5.07, "static_dielectric_constant": 25.2, "mean_born_charges_e": {"Nb": 6.2, "O": -2.59, "Ti": 5.31}}, "run_times": ["r²SCAN+rVV10 relaxation, perturbation theory with a field and Allen–Feldman sums in our DFT code (104 atoms): 569 s on 16 vCPUs (AMD EPYC)."]}